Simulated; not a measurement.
{"formula": "ZrNb5Ru6", "space_group": "P2/m", "property": "plasma frequency and Fermi velocity", "method": {"name": "r²SCAN", "program": "The DFT code and BoltzTraP2 26.3.1", "known_error": "In our tests on 28 metals, its plasma frequencies missed the measured ones by 13% in the median and were mostly too high, most of all in the magnets Fe and FeSn, at 1.7 and 2.6 times the measured."}, "notes": ["The sums over the Fermi surface are at 300 K, without spin–orbit coupling. The plasma frequency is Drude's, unscreened. All electrons are taken to have one mean free path λ, which isn't calculated. Correlations that make electrons heavier are left out.", "These are the figures of the magnetic order that is given, and can change much with that order."], "caution": "Some of these results are doubtful; see the notes after them.", "values": {"plasma_frequency_eV": 3.65, "rms_fermi_velocity_1e5_m_per_s": 3.76, "resistivity_times_mean_free_path_1e-16_ohm_m2": 15.6, "lowest_plasma_frequency_eV": 3.19, "highest_plasma_frequency_eV": 3.92, "resistivity_times_mean_free_path_along_best_axis_1e-16_ohm_m2": 13.2, "resistivity_times_mean_free_path_along_worst_axis_1e-16_ohm_m2": 19.9}, "structure": {"cell": {"a": 4.513, "b": 6.209, "c": 7.058, "beta": 103.7}, "sites": [["Zr", "1a", 0, 0, 0], ["Nb", "1b", 0, 0.5, 0], ["Nb", "2m", 0.3596, 0, 0.6506], ["Nb", "2n", 0.3596, 0.5, 0.6525], ["Ru", "2j", 0.5, 0.2559, 0], ["Ru", "4o", 0.1224, 0.2533, 0.3166]], "relaxed_in": "r²SCAN", "starting_structure": "a calculated one from the Alexandria database"}, "ground_state": {"method": "r²SCAN", "program": "dft", "energy_above_hull_meV_per_atom": 47, "magnetic_order": "antiferromagnetic"}, "notes_on_the_results": {"notes": ["The plasma frequency is 3.92 eV along b, 3.82 along a and 3.19 normal to the ab plane, with a root mean square of 3.65. On their own k-mesh, these sums have 0.58 states per eV and atom at the Fermi level.", "The resistivity times λ is 13.2 × 10⁻¹⁶ Ω m² at 7° from the normal to the bc plane, 15.0 along b and 19.9 at 7° from c, with a harmonic mean of 15.6.", "A check of the slopes at some points suggests that the interpolation makes the plasma frequency about 4% too low.", "The remaining notes are on the crystal's structure and ground state.", "DFT often gives a metal weak moments that the real one lacks, so this one's may not be real."]}, "run_times": {"this_property": ["r²SCAN single point with band energies, 63 runs (24 atoms, 240 k-points, spin-polarised): from 2.5 min (bands at 265 k-points) to 8.8 min (bands at 160 k-points) on 16 vCPUs (Intel Xeon), summing to 4.9 h.", "BoltzTraP2, band interpolation and Boltzmann transport, 5 runs (24 atoms, 24 bands): from 4 s (63 irreducible k-points) to 80 s (3,128 irreducible k-points) on 4 vCPUs (AMD EPYC), summing to 1.8 min.", "BoltzTraP2, band interpolation and Boltzmann transport (24 atoms, 24 bands, 8,497 irreducible k-points): 3.9 min on 32 vCPUs (Intel Xeon).", "Together these used 81 vCPU-hours."]}}